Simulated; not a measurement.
{"formula": "CaHfZn2", "space_group": "P4/mmm", "property": "Bader charges", "method": {"name": "r²SCAN, with Bader's analysis of the density", "program": "our DFT code", "known_error": "In our tests on over 100 crystals, our DFT code's and VASP's mean charges of an element differed by 0.01 e in the median, and by about 0.3 e at most, in perchlorates, where our DFT code's match a calculation with all the electrons."}, "notes": ["A Bader charge is not an oxidation state: in a salt it's usually smaller, and in an alloy it also counts how the atoms share the space.", "Our own script averages the atoms' charges, and gives any maximum of the density on a bond between two like atoms of a non-metal or metalloid to those atoms.", "Electrons between the atoms, as in an electride, count as an atom's unless the density has a maximum there.", "The values leave out spin–orbit coupling."], "values": {"mean_charges_e": {"Ca": 1.29, "Hf": 1.15, "Zn": -1.22}, "mean_basin_volumes_Å3": {"Ca": 14.7, "Hf": 17.4, "Zn": 24.8}}, "structure": {"cell": {"a": 3.416, "c": 6.997}, "sites": [["Ca", "1a", 0, 0, 0], ["Hf", "1b", 0, 0, 0.5], ["Zn", "2h", 0.5, 0.5, 0.2896]], "relaxed_in": "r²SCAN", "starting_structure": "a calculated one from the Alexandria database"}, "ground_state": {"method": "r²SCAN", "program": "our DFT code", "energy_above_hull_meV_per_atom": 63, "magnetic_order": "none"}, "run_times": {"this_property": ["Our DFT code, r²SCAN single point with Bader charges (4 atoms, 2,560 k-points): 29 s on 4 vCPUs (Intel Xeon)."]}}